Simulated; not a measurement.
{"formula": "Li4Np3VSe8", "space_group": "R-3m", "property": "electric field gradients and quadrupole couplings", "method": {"name": "r²SCAN", "program": "dft", "known_error": "In our tests on 74 crystals, none a known magnet or with a U, 83 quadrupole couplings lay typically 10% from the measured ones, but small ones can be far off, and in four salts with nearly degenerate d orbitals Fe's Mössbauer splittings were mostly 1.6 to 3 times too large."}, "notes": ["The gradients are for atoms at rest. Vzz is the tensor's principal value of largest size. A coupling is the size of eQVzz/h, for the isotope's tabulated quadrupole moment Q (Stone, IAEA, INDC(NDS)-0833, 2021). A site's number counts its element's sites in the structure's order.", "Spin–orbit coupling is left out, which can move the gradients at and beside Np. In our tests it moved some heavy elements' by next to nothing, and Bi's in Bi₂Se₃ by over half.", "The gradients are those of the magnetic state, whose order, uneven filling of the orbitals or slight distortion can give a site a gradient or an asymmetry that the structure's symmetry forbids. Where it makes a site's atoms differ, the largest is given. An NQR line leaves out the hyperfine field of that order, which would split it.", "The remaining notes are on the crystal's structure and ground state.", "A partly filled 5f shell has several states in r²SCAN, and a calculation can end in one that is up to 0.1 eV per atom above the lowest, with another gap and another ranking of the magnetic orders.", "The ground state's moments on neptunium are the spins alone, without the orbital moments that spin–orbit coupling brings. The real moments on neptunium, and their order, may be quite different, or they may vanish.", "Without a U, r²SCAN can turn an insulating sulfide or selenide with moments into a metal, as r²SCAN did GaV₄S₈ in our tests, though most such metals had no gap in HSE06 either.", "r²SCAN can give a metal moments that are too large, or that the real one lacks, and can choose the wrong order."], "caution": "Some of these results are doubtful; see the notes after them.", "structure": {"cell": {"a": 8.072, "c": 19.574}, "sites": [["Li", "3a", 0, 0, 0], ["Li", "9e", 0.5, 0, 0], ["Np", "9d", 0.5, 0, 0.5], ["V", "3b", 0, 0, 0.5], ["Se", "6c", 0, 0, 0.2538], ["Se", "18h", 0.1589, 0.8411, 0.5828]], "relaxed_in": "r²SCAN", "starting_structure": "a calculated one from the Alexandria database"}, "values": {"sites": {"Li1": {"Vzz_1e21_V_per_m2": 0.01}, "Li2": {"Vzz_1e21_V_per_m2": 0.02}, "Np": {"Vzz_1e21_V_per_m2": null}, "V": {"Vzz_1e21_V_per_m2": -1.17, "asymmetry": 0.0, "Vzz_axis": "along c", "isotope": "51V", "quadrupole_coupling_size_MHz": 1.47, "highest_NQR_line_MHz": 0.315}, "Se1": {"Vzz_1e21_V_per_m2": 0.48, "asymmetry": 0.0}, "Se2": {"Vzz_1e21_V_per_m2": 6.81, "asymmetry": 0.12}}}, "ground_state": {"method": "r²SCAN", "program": "dft", "energy_above_hull_meV_per_atom": 22, "magnetic_order": "ferromagnetic", "kind_of_order_is_decided_in_this_method": false}, "notes_on_the_results": {"notes": ["In 10²¹ V/m², Vzz comes out as −4.55 (asymmetry 0.11) at Np. That isn't given as a value, since the f shell may be partly filled, and this calculation can't be relied on for which of its orbitals are filled.", "By Löwdin's projections, V's d orbitals hold 3.68 electrons, and dxy + dx²−y² − (dxz + dyz)/2 − dz² is −0.06, with z along the axis of Vzz. These counts move charge from anions to cations, so they compare only between sites with like neighbours, and to about 0.03 electron. A positive imbalance makes Vzz more positive, but uneven p orbitals, which aren't counted, often outweigh it.", "At Li1, Li2, Se1 and Se2, a coarser mesh of k-points may change the gradient by up to a quarter, or by 0.04 × 10²¹ V/m² where it is small.", "At Li1 the asymmetry comes out as 0.00, and 7Li's coupling and highest NQR line as 0.0069 and 0.0035 MHz. Only Vzz is given as a value, and it shows only that the gradient is near zero, since in a metal so small a one may be mostly the k-mesh's noise.", "At Li2 the asymmetry comes out as 0.02, and 7Li's coupling and highest NQR line as 0.021 and 0.01 MHz. Only Vzz is given as a value, and it shows only that the gradient is near zero, since in a metal so small a one may be mostly the k-mesh's noise.", "The remaining notes are on the crystal's structure and ground state.", "The magnetic order is undecided, since the lowest states are too close to rank with confidence.", "The ground state's Fermi level lies about 0.3 eV below a gap of about 0.8 eV, with 1 hole between them for every 16 atoms. r²SCAN puts the filled 5f levels of neptunium too high and the empty ones too low, which can close a gap, and then makes its magnetic order unreliable."]}, "run_times": {"this_property": ["r²SCAN single point with electric field gradients, 2 runs (16 atoms, spin-polarised): 1.8 min (6×6×6 k-mesh) and 5.4 min (8×8×8 k-mesh) on 16 vCPUs (Intel Xeon).", "r²SCAN single point (16 atoms, 676 k-points, spin-polarised): 4.9 min on 16 vCPUs (Intel Xeon).", "Together these used 3.2 vCPU-hours."]}}